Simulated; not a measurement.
{"formula": "Ca4Ta2O9", "space_group": "P6_3/m", "property": "band gap", "method": {"name": "HSE06, without phonons or spin–orbit coupling, but for the values that name the coupling", "program": "dft"}, "notes": ["The change that spin–orbit coupling makes to the gap is from HSE06 made self-consistent with it."], "caution": "The crystal's structure or ground state is in some doubt; see the notes after the results.", "structure": {"cell": {"a": 5.655, "c": 15.022}, "sites": [["Ca", "2a", 0, 0, 0.25], ["Ca", "2b", 0, 0, 0], ["Ca", "4f", "1/3", "2/3", 0.1424], ["Ta", "4f", "1/3", "2/3", 0.6499], ["O", "6h", 0.428, 0.0329, 0.25], ["O", "12i", 0.057, 0.3437, 0.598]], "relaxed_in": "r²SCAN", "starting_structure": "a calculated one from the Materials Project"}, "values": {"band_gap_eV": 6.16, "gap_type": "indirect", "valence_top_at": "M", "conduction_bottom_at": "Γ", "least_direct_gap_eV": 6.28, "least_direct_gap_at": "Γ", "band_gap_with_spin_orbit_eV": 6.13, "least_direct_gap_with_spin_orbit_eV": 6.23}, "ground_state": {"method": "r²SCAN", "program": "dft", "energy_above_hull_meV_per_atom": 34, "band_gap_eV": 5.07, "band_gap_with_spin_orbit_eV": 5.03, "magnetic_order": "none"}, "notes_on_the_results": {"notes": ["The remaining notes are on the crystal's structure and ground state.", "The crystal's relaxation began in space group P-1 with 30 atoms in the primitive cell, and ended within 0.03 Å of the higher symmetry of space group P6_3/m.", "The crystal lies 34 meV per atom above another structure of this formula, one from the Materials Project in space group P2_1/c."], "on_the_method": {"known_error": "In our tests on 35 oxides of early transition metals to which it gave over 4 eV, HSE06's gap was always wider than the measured one, mostly an edge of absorption, by 1.0 eV on average."}}, "run_times": {"this_property": ["HSE06 single point with band energies, 2 runs (30 atoms): 23 s (9 k-points, bands at 2 k-points) and 46 s (16 k-points, bands at 5 k-points) on 16 vCPUs (AMD EPYC).", "HSE06+SOC single point with band energies (30 atoms, 9 k-points, bands at 2 k-points): 1.9 min on 32 vCPUs (AMD EPYC).", "Together these used 80 vCPU-minutes."]}}